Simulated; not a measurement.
{"formula": "Sr4Nb3MoO12", "space_group": "Im-3m", "property": "optical response and colour of a metal", "method": {"name": "r²SCAN+U (U = 2.7 eV on Mo)", "program": "dft", "known_error": "In our tests on 21 metals, its reflectance near 633 nm missed the measured one by 4 percentage points in the median, but by 19 to 28 in copper, TiN and AuAl₂, and in an earlier test by 38 in VN."}, "notes": ["The spectrum is that of independent particles, without local fields or spin–orbit coupling. The free electrons' damping isn't calculated, but taken as 0.1 eV. The transitions between bands are smeared by 0.1 eV, and their lifetimes, which would smooth peaks and dips, are left out.", "A reflectance is a flat surface's at normal incidence, and the colour is that of its mirror reflection in daylight. They and ε are means over polarisations. The film is free-standing and has that mean ε, and the sunlight is AM1.5G. The sphere is far smaller than the wavelength, and a value for a range is a mean over photon energy.", "These are the figures of the magnetic order that is given, and can change much with that order. The plasma energy and colour can be far off if the moments are false.", "The lowest plasmon is taken as the first energy at which ε₁ rises through zero with an ε₂ under 2, or under 5 if that zero is sharp. The strongest peak of energy loss can lie far higher.", "The remaining notes are on the crystal's structure and ground state.", "r²SCAN+U can choose the wrong magnetic order, or give one to a crystal that really has none."], "caution": "The crystal's structure or ground state is in some doubt; see the notes after the results.", "values": {"unscreened_plasma_energy_of_free_electrons_eV": 2.42, "lowest_plasmon_eV": 1.38, "interband_onset_eV": null, "width_of_clear_window_above_plasmon_eV": 0.0, "reflectance_percent": {"450 nm": 28, "550 nm": 26, "633 nm": 13, "650 nm": 11}, "permittivity_at_633_nm": {"ε1": 4.5, "ε2": 0.28}, "interband_ε2": {"0.5 eV": 1.5, "0.75 eV": 13, "1 eV": 5.6, "1.25 eV": 2.0, "1.5 eV": 0.94, "2 eV": 0.17, "3 eV": 2.1, "5 eV": 2.2}, "colour_CIELAB": {"L*": 57, "a*": -25, "b*": -5, "C*": 25}, "sunlight_absorbed_by_an_opaque_piece_percent": 73, "daylight_through_a_10_nm_film_percent": 71, "absorption_of_a_small_sphere_in_water_um2_per_um3": {"400 to 700 nm": 15, "700 to 1350 nm": 16}, "mean_interband_ε2_from_800_to_2500_nm": 5.3}, "structure": {"cell": {"a": 8.084}, "sites": [["Sr", "8c", 0.25, 0.25, 0.25], ["Nb", "6b", 0, 0.5, 0.5], ["Mo", "2a", 0, 0, 0], ["O", "12d", 0.25, 0, 0.5], ["O", "12e", 0.2557, 0, 0]], "relaxed_in": "r²SCAN+U (U = 2.7 eV on Mo)", "starting_structure": "a calculated one from the Alexandria database"}, "ground_state": {"method": "r²SCAN+U", "program": "dft", "energy_above_hull_meV_per_atom": 63, "magnetic_order": "ferromagnetic"}, "notes_on_the_results": {"notes": ["With the transitions between bands, the lowest plasmon lies at 1.38 eV, where the mean ε₁ rises through zero and ε₂, with the free electrons' part, is 1.6.", "Up to 8 eV, the mean ε₂ of the transitions between bands has local peaks of 13 at 0.8 eV, 11 at 2.5 eV and 5.4 at 5.7 eV. It is already over 1 at 0.3 eV, the lowest energy that is looked at, so no onset is given. But it falls under 1 higher up. Counting only energies below 5 eV, it stays there longest from 3.36 eV, and that stretch ends at 4.68 eV. It is over 1 at the plasmon, so no clear window, in which it would stay under 1, opens there.", "Between 0.5 and 5 eV, a small sphere of it in water absorbs with its most prominent peak at 2.72 eV, where its cross-section for each volume is 57 μm² per μm³ and ε is −1.1 + 3.5i. The sphere's plasmon needs ε₁ near −3.5 and a small ε₂.", "The remaining notes are on the crystal's structure and ground state.", "The lowest calculated mixture of competing phases rests on the fitted energy of Mo, with which that metal's compounds are usually off by 0.1 eV for each of its atoms, and seldom by over 0.3. Alloys and other metal-rich compounds of Mo are left out in r²SCAN+U, and one of them might lower the mixture.", "The ground state's Fermi level lies about 1.0 eV above a gap of about 0.7 eV, with 2 electrons between them for every 20 atoms.", "The crystal comes out as a metal with its U, which suits insulators: a U favours moments, and an order of charges or orbitals that would open a gap can be missed."]}, "run_times": {"this_property": ["r²SCAN+U single point with independent-particle optics (20 atoms, 7×7×7 k-mesh, 206 bands, k·p interpolation between the k-points, spin-polarised): 53 s on 16 vCPUs (AMD EPYC)."]}}